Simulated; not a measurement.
{"formula": "PdNTe", "space_group": "P2_1/c", "property": "orbital make-up of the electronic states", "method": {"name": "r²SCAN+rVV10, with Löwdin's projections of the states", "program": "our DFT code", "known_error": "In our tests on 61 crystals, our DFT code and VASP agreed within 0.05 eV on a centre and 1 point on a share nine times in ten, but another choice of orbitals often changes a share by 10 to 60% of itself, and typically moves a centre by 0.1 eV, or by 0.3 for an early metal's d and 0.7 for a metal's p."}, "notes": ["Our DFT code projects the states on free atoms' orbitals, made orthogonal by Löwdin's method, and our own script averages over energy, so counts and shares are approximate.", "A shell's centre is the mean energy of the middle 80% of its filled states, over all its element's atoms, and its marks are the means around their 10% and 90% points. Its count includes its share of the bonds, so a formally empty shell has one too.", "What a shell has below the lowest energy that is counted, as in the 2s bands of N, O and F, is left out, so its count can be short.", "Energies are from the Fermi level, and states are counted down to −12 eV, or −17 for Te 5s. A shell may have gaps between its marks, so its centre is a mean and needn't be a level. Weight in a distant band can pull a mark far out, and the centre too.", "Densities of states are of both spins, and are converged to about 5%, except beside narrow peaks and in dips. Those at the Fermi level are averaged over about 0.1 eV, so beside a steep edge they take in its tail.", "The rest of the states lies in shells that aren't named, such as most elements' outer s, or in no orbital, as between the atoms. Most metals' empty p shells aren't projected on, so their neighbours' counts and shares take in part of that weight.", "These states are calculated without spin–orbit coupling, which would split Te 5p."], "structure": {"cell": {"a": 11.08, "b": 3.669, "c": 6.621, "beta": 97.2}, "sites": [["Pd", "4e", 0.072, 0.2498, 0.3901], ["N", "4e", 0.4696, 0.0939, 0.4539], ["Te", "4e", 0.1825, 0.7501, 0.1632]], "relaxed_in": "r²SCAN+rVV10", "starting_structure": "a calculated one from the Alexandria database"}, "values": {"filled_shells": {"Pd 4d": {"electrons_per_atom": 9.2, "centre_eV": -3.46, "lower_mark_eV": -5.4, "upper_mark_eV": -1.8}, "N 2p": {"electrons_per_atom": 3.0, "centre_eV": -7.71, "lower_mark_eV": -9.5, "upper_mark_eV": -6.4}, "Te 5s": {"electrons_per_atom": 1.8, "centre_eV": -11.99, "lower_mark_eV": -13.3, "upper_mark_eV": -5.8}, "Te 5p": {"electrons_per_atom": 4.0, "centre_eV": -3.85, "lower_mark_eV": -6.3, "upper_mark_eV": -0.9}}, "states_at_the_fermi_level_per_eV_per_atom": 0.24, "mean_states_per_eV_per_atom_in_ranges_from_the_fermi_level": {"−1.5 to 0 eV": 0.37, "−0.3 to 0 eV": 0.17, "0 to 0.3 eV": 0.41, "0 to 1.5 eV": 0.36}, "shares_at_the_fermi_level_percent": {"Te 5p": 55, "Pd 4d": 39, "Te 5s": 3, "N 2p": 1, "the rest": 3}, "states_at_the_fermi_level_per_eV_per_atom_of_its_element": {"Pd 4d": 0.27, "N 2p": 0.005, "Te 5s": 0.02, "Te 5p": 0.39}}, "ground_state": {"method": "r²SCAN+rVV10", "program": "our DFT code", "energy_above_hull_meV_per_atom": 97, "magnetic_order": "none"}, "notes_on_the_results": {"notes": ["Within 1.5 eV of the Fermi level the density of states, per eV and atom and averaged over about 0.1 eV, is highest (0.59) at −1.35 eV. Within 1.5 eV of the Fermi level it is lowest (0.13) at −0.15 eV."]}, "run_times": {"this_property": ["Our DFT code, r²SCAN+rVV10 single point with density of states (12 atoms, 240 k-points, 1,080-point k-mesh for the density of states): 62 s on 16 vCPUs (AMD EPYC)."]}}